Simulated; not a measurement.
{"material": "amorphous W₆₈Ta₂₁Si₁₁", "family": "amorphous metals", "design": {"base": "W", "second": "Si", "second_percent": 11, "third": "Ta", "third_percent": 21, "fourth": null, "fourth_percent": 0}, "nominal_atomic_percent": {"Si": 11.0, "Ta": 21.0, "W": 68.0}, "method": "One cell of this glass, which learned potentials quenched from the melt and DFT then relaxed. One cell's values scatter about the glass's. So fast a quench leaves more disorder than a real glass has, and the composition may really crystallise or unmix. VASP then calculated the cells in r²SCAN at one k-point, without spin. A cell counts as relaxed if no force is over 0.15 eV/Å. For the moduli, our DFT code relaxed the atoms of this cell further, to a tolerance of 0.01 eV/Å, in r²SCAN at one k-point, at VASP's volume and with spin treated as in VASP. Atoms moved by up to 0.55 Å, so the moduli are of a slightly different structure from the other values'. Our DFT code then relaxed the atoms again under each of six strains, at ±1%. A cell gives no moduli if an atom then moves by over 0.15 Å. One k-point is coarse for a metal, so a finer mesh could move the moduli either way. The moduli are Voigt's averages, an upper bound. Neighbours are counted within the mean of their solid-angle shells, and their means are over the atoms. The mean bond length averages each kind of bond's median. The formation energy is from the elements' crystals and molecules, whose runs had their own cutoff and k-meshes, with no correction.", "check_against_measurements": {"summary": "Against measurements on amorphous metals, this method's mean error, and its root-mean-square error in a change, were: density 3% high and 9% (31 cases); Young's modulus 9% low and 17% (58 cases, and 2 with no value). Over amorphous materials of all sorts, they were 1% high and 2% for 50 bond lengths, and 1% high and 13% for 53 coordination numbers. No formation energy or thermal conductivity was compared. Magnetisations were compared almost only for alloys rich in Fe, Co and Ni. The spins start parallel, so a dilute alloy can keep a moment here and really be no ferromagnet, as Co₄₅Y₅₅ did, with 0.12 T. Moduli for which DFT relaxed the atoms under strain, as here, weren't compared with measurements. In those that were, a learned potential proposed how the atoms shift, which relaxes them less fully, and so gives stiffer values. So this record's method is probably further below measured moduli, on average, than that comparison shows.", "properties": {"density": {"bar": "missed, with an error in a change of 9%, against a bar of 5.5% and 80% for predicting no change", "least_change_taken_as_resolved": "10%"}, "Young's modulus": {"bar": "unchecked", "least_change_taken_as_resolved": "22%"}}}, "atoms_in_the_cell": {"Si": 11, "Ta": 20, "W": 66}, "density_g_per_cm3": 16.733, "youngs_modulus_gpa": 182.726, "mean_coordination": 12.68, "mean_bond_length_angstrom": 2.88, "formation_energy_ev_per_atom": 0.236, "bulk_modulus_gpa": 248.58, "shear_modulus_gpa": 66.326, "failures": [], "structure_from_the_learned_potential": {"cubic_cell_side_angstrom": 11.684, "positions_angstrom": {"Si": [[8.926, 8.519, 5.299], [4.653, 0.227, 7.177], [3.049, 3.259, 0.25], [11.626, 5.208, 10.232], [2.519, 8.497, 5.403], [9.676, 7.647, 0.322], [10.985, 11.627, 2.007], [8.301, 1.977, 11.49], [5.847, 7.682, 8.792], [3.401, 6.28, 2.428], [7.547, 4.741, 8.819]], "Ta": [[7.736, 9.008, 0.981], [3.648, 4.69, 6.91], [6.613, 8.694, 6.541], [7.555, 6.25, 4.964], [8.462, 6.944, 7.779], [11.511, 10.769, 9.263], [1.751, 1.278, 1.572], [1.289, 10.364, 3.251], [10.776, 2.565, 2.556], [10.285, 6.167, 5.644], [7.023, 3.15, 1.936], [4.546, 6.848, 4.917], [6.026, 1.19, 3.745], [4.692, 5.11, 9.521], [1.186, 7.106, 3.577], [0.189, 8.013, 10.532], [11.173, 4.743, 7.708], [5.645, 9.52, 10.705], [2.079, 8.111, 1.014], [9.58, 3.214, 9.515]], "W": [[5.254, 7.792, 1.348], [6.056, 5.688, 7.124], [5.226, 10.524, 5.199], [6.788, 8.405, 3.674], [3.82, 7.571, 10.587], [7.207, 4.227, 11.105], [1.358, 6.409, 6.221], [3.826, 1.922, 5.521], [7.076, 2.058, 8.977], [11.273, 8.81, 1.847], [10.848, 1.154, 11.449], [1.688, 4.201, 2.159], [3.758, 8.981, 3.226], [4.312, 2.461, 8.27], [6.062, 10.483, 2.343], [10.325, 0.144, 4.467], [0.865, 10.587, 0.27], [9.135, 0.326, 9.499], [2.28, 0.515, 8.098], [5.924, 3.774, 5.004], [9.256, 1.113, 7.051], [1.766, 6.263, 8.827], [3.493, 10.398, 0.796], [5.072, 0.779, 1.026], [2.508, 9.857, 9.995], [4.713, 0.181, 9.727], [6.987, 11.038, 8.109], [2.954, 4.524, 4.401], [10.673, 2.817, 5.65], [4.289, 9.701, 8.089], [2.222, 1.034, 10.652], [9.721, 10.099, 7.148], [6.86, 6.938, 10.873], [0.08, 1.933, 8.742], [4.915, 5.142, 0.525], [7.924, 6.075, 1.504], [2.616, 10.954, 5.656], [2.146, 5.63, 11.392], [2.157, 3.576, 9.345], [8.727, 9.056, 9.704], [0.316, 0.216, 6.388], [11.239, 5.831, 1.301], [0.149, 4.643, 4.215], [8.35, 3.945, 6.566], [9.337, 6.016, 10.251], [9.679, 3.953, 0.544], [9.705, 7.188, 3.22], [0.523, 3.247, 11.618], [4.107, 2.891, 2.641], [8.422, 2.098, 4.403], [1.546, 3.128, 6.59], [9.869, 10.279, 0.011], [11.51, 8.985, 5.236], [7.787, 11.036, 5.046], [5.776, 5.379, 3.002], [9.207, 9.927, 3.051], [1.365, 9.223, 7.574], [6.562, 1.575, 6.419], [1.393, 1.871, 4.198], [7.146, 11.554, 11.172], [5.164, 2.58, 10.917], [9.062, 4.47, 3.53], [3.753, 7.316, 7.483], [8.3, 0.487, 2.027], [10.945, 7.775, 7.975], [3.618, 0.145, 3.295]]}}, "structure_relaxed_by_dft": {"cubic_cell_side_angstrom": 11.681, "positions_angstrom": {"Si": [[8.93, 8.523, 5.266], [4.616, 0.188, 7.103], [3.027, 3.195, 0.275], [0.044, 5.238, 10.291], [2.523, 8.522, 5.367], [9.662, 7.615, 0.311], [10.942, 11.62, 1.962], [8.295, 1.96, 11.411], [5.995, 7.904, 8.81], [3.378, 6.251, 2.428], [7.493, 4.764, 8.836]], "Ta": [[7.734, 9.009, 0.99], [3.591, 4.713, 6.95], [6.633, 8.641, 6.466], [7.585, 6.213, 4.907], [8.495, 6.888, 7.75], [11.507, 10.72, 9.229], [1.678, 1.27, 1.61], [1.228, 10.375, 3.304], [10.83, 2.586, 2.595], [10.279, 6.163, 5.63], [7.017, 3.154, 1.97], [4.55, 6.847, 4.865], [5.994, 1.169, 3.764], [4.694, 5.144, 9.513], [1.154, 7.11, 3.561], [0.167, 7.947, 10.547], [11.343, 4.819, 7.738], [5.545, 9.572, 10.842], [2.098, 8.15, 1.001], [9.583, 3.225, 9.386]], "W": [[5.272, 7.761, 1.353], [6.039, 5.7, 7.099], [5.177, 10.396, 5.125], [6.794, 8.4, 3.662], [3.887, 7.558, 10.476], [7.226, 4.203, 11.132], [1.374, 6.461, 6.229], [3.812, 1.897, 5.474], [7.091, 1.989, 9.032], [11.258, 8.812, 1.815], [10.809, 1.172, 11.407], [1.698, 4.154, 2.184], [3.718, 8.971, 3.167], [4.326, 2.471, 8.202], [6.059, 10.514, 2.295], [10.283, 0.261, 4.433], [0.843, 10.566, 0.253], [9.164, 0.303, 9.442], [2.328, 0.471, 8.147], [5.885, 3.763, 5.022], [9.187, 1.088, 7.012], [1.855, 6.352, 8.898], [3.482, 10.473, 0.851], [5.088, 0.831, 0.99], [2.5, 9.848, 9.999], [4.738, 0.245, 9.701], [6.953, 10.95, 8.141], [2.985, 4.495, 4.427], [10.627, 2.862, 5.719], [4.288, 9.718, 8.146], [2.144, 0.999, 10.674], [9.715, 10.07, 7.129], [6.895, 6.871, 10.828], [0.134, 1.926, 8.768], [4.94, 5.12, 0.523], [7.937, 6.055, 1.453], [2.572, 10.973, 5.697], [2.234, 5.654, 11.537], [2.19, 3.617, 9.41], [8.603, 9.066, 9.665], [0.252, 0.205, 6.426], [11.224, 5.75, 1.372], [0.177, 4.631, 4.276], [8.317, 3.939, 6.583], [9.38, 5.973, 10.245], [9.658, 3.897, 0.54], [9.687, 7.245, 3.185], [0.511, 3.236, 11.632], [4.098, 2.874, 2.66], [8.372, 2.119, 4.413], [1.505, 3.111, 6.637], [9.879, 10.237, 11.634], [11.501, 8.955, 5.241], [7.762, 11.058, 5.059], [5.747, 5.373, 2.994], [9.215, 9.952, 3.044], [1.407, 9.213, 7.576], [6.535, 1.561, 6.46], [1.416, 1.904, 4.228], [7.176, 11.515, 11.171], [5.104, 2.613, 10.854], [9.113, 4.446, 3.498], [3.842, 7.336, 7.493], [8.301, 0.54, 1.996], [10.947, 7.819, 7.954], [3.611, 0.124, 3.294]]}}, "run_times": ["tight r²SCAN relaxation in our DFT code, 6 runs (97 to 103 atoms): 40 to 116 s each on 16 vCPUs (AMD EPYC, Intel Xeon).", "r²SCAN relaxations in our DFT code at a strain of each sign, 31 runs (97 to 103 atoms): 52 to 222 s each on 16 vCPUs (AMD EPYC, Intel Xeon)."]}